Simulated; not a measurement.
{"formula": "Sc2RuZn3", "space_group": "R-3m", "property": "surface energy and work function", "of": {"face": "(1 0 -1 1)", "terminations": ["half a plane of Sc, with Zn at 0.53 Å beneath it as cut", "half a plane of Sc, with RuZn2 at 1.55 Å beneath it as cut"]}, "method": {"name": "r²SCAN on a slab", "program": "dft", "known_error": "In our r²SCAN tests, work functions were 0.2 eV too low on average and up to 0.7 (37 faces of 16 crystals), and five elements' mean surface energies within 21% of measurement; compounds' are untested."}, "notes": ["The surface stress is rough: in our test on one face of a metal, it went from 0.8 to 1.9 N/m with the mesh and the thickness.", "The cut leaves half of one plane on each side, and a face that ends in a whole plane can have very different values.", "The cut breaks 27.9 Sc–Zn (3.03 to 3.06 Å), 10.7 Sc–Ru (2.97 Å), 8.6 Sc–Sc (3.11 to 3.32 Å), 8.6 Zn–Zn (2.54 Å) and 4.3 Ru–Zn (2.62 Å) bonds per nm², for the two new faces together.", "The slab's two sides differ, so its energy and stress are their means, and any pair of numbers is in the order of the terminations.", "The slab is bare and stoichiometric. A learned potential (PET-OMat) chose its cut and starting positions, from which r²SCAN relaxed it, with its middle held. A reconstruction may have been missed, and no other thickness was tried."], "values": {"mean_surface_energy_J_per_m2": 1.59, "work_function_eV": [3.79, 3.21], "mean_tensile_surface_stress_averaged_over_directions_N_per_m": 1.3, "outer_atoms_move_out_from_slab_middle_A": [{"Sc": -0.29}, {"Sc": -0.3}]}, "structure": {"cell": {"a": 5.074, "c": 13.049}, "sites": [["Sc", "6c", 0, 0, 0.3729], ["Ru", "3a", 0, 0, 0], ["Zn", "9d", 0.5, 0, 0.5]], "relaxed_in": "r²SCAN", "starting_structure": "a calculated one from the Alexandria database", "slab": {"atoms": 48, "thickness_A": 16.7, "surface_cell": {"a": 5.24, "b": 8.89, "gamma": 92.2}}}, "ground_state": {"method": "r²SCAN", "program": "dft", "energy_above_hull_meV_per_atom": 6, "magnetic_order": "none"}, "notes_on_the_results": {"notes": ["Another cut of this face gives 1.59 J/m², as the mean of its two sides.", "Another cut of this face gives 1.63 J/m²."]}, "run_times": {"this_property": ["The learned potential PET-OMat, first guess at the structure, which DFT may not use (6 atoms): 6 s on 4 vCPUs (AMD EPYC).", "The learned potential PET-OMat, screening and relaxations of candidate slabs, 4 runs (at most 112 atoms): from 54 s (1 face) to 2.5 min (12 faces) on 16 vCPUs, summing to 5.4 min.", "r²SCAN relaxation in a fixed cell, 6 runs (cell with vacuum): from 24 s (24 atoms, 64 k-points, 5 steps) to 5.4 min (48 atoms, 35 k-points, 11 steps) on 16 vCPUs, summing to 11 min.", "r²SCAN single point, 6 runs (cell with vacuum): from 28 s (24 atoms, 121 k-points) to 3.2 min (48 atoms, 77 k-points) on 16 vCPUs, summing to 7.7 min.", "r²SCAN single point, 2 runs (6 atoms): 47 s (1,815 k-points) and 97 s (2,178 k-points) on 4 vCPUs (Intel Xeon).", "r²SCAN single point, 2 runs: 54 s (6 atoms, 1,936 k-points) and 1.9 min (12 atoms, 1,188 k-points) on 4 vCPUs (Intel Xeon 6975P-C).", "r²SCAN single point (12 atoms, 1,232 k-points): 9 s on one H100 GPU.", "Together these used 6.9 vCPU-hours and 9 s of an H100.", "These runs were for 6 cuts of its faces together."]}}